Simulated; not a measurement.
{"formula": "LiPbVO4", "space_group": "P2_1/m", "property": "refractive index and optical absorption", "method": {"name": "r²SCAN+rVV10 by independent particles, moved to HSE06's gap, without excitons, local fields, phonons or spin–orbit coupling", "program": "dft", "known_error": "In our tests on 54 crystals with direct gaps over 1.2 eV, it missed the refractive index measured below the gap by 3% on average, while Abbe numbers were about a quarter too high, and absorption near the edge was often only half the measured."}, "notes": ["Local fields would lower the index and the absorption most for light polarised perpendicular to its layers. In our tests on four layered semiconductors, that index less the one within the layers was 0.2 to 0.6 too high, so a large birefringence may be half the real one, and a small one many times too small or of the wrong sign.", "The onsets share the error of HSE06's gap. In our tests on 35 oxides of early transition metals to which it gave over 4 eV, HSE06's gap was always wider than the measured one, mostly an edge of absorption, by 1.0 eV on average.", "Coordinates of k are in the reciprocal axes of the conventional cell.", "The remaining notes are on the crystal's structure and ground state.", "In a chromate or an alkali metal's vanadate, the gap in r²SCAN+rVV10 can be too wide, as four were by 15 to 23% in our tests.", "With spin–orbit coupling a gap in r²SCAN+rVV10 is usually too narrow, so it needn't be nearer the real one than the gap without."], "caution": "Some of these results are doubtful; see the notes after them.", "values": {"refractive_index_at_long_wavelengths": 2.12, "electronic_permittivity": 4.49, "refractive_index_at_589_nm": 2.19, "refractive_index_at_589_nm_by_polarisation": {"at 22° from a": 2.16, "along b": 2.17, "at 38° from c": 2.24}, "birefringence_at_long_wavelengths": 0.067, "birefringence_at_589_nm": 0.079, "abbe_number": 21, "onset_of_direct_absorption_at_1_per_μm_eV": 4.47, "onset_above_band_gap_eV": 0.12, "onset_of_direct_absorption_at_10_per_μm_eV": 4.51, "direct_absorption_at_589_nm_per_μm": 0, "efficiency_of_an_ideal_solar_cell_0.5_μm_thick_by_direct_absorption_percent": 0.0}, "structure": {"cell": {"a": 5.002, "b": 5.712, "c": 7.009, "beta": 105.11}, "sites": [["Li", "2e", 0.1617, 0.25, 0.1017], ["Pb", "2e", 0.7396, 0.25, 0.4062], ["V", "2e", 0.5651, 0.25, 0.8401], ["O", "2e", 0.235, 0.25, 0.8406], ["O", "2e", 0.7734, 0.25, 0.074], ["O", "4f", 0.3714, 0.5002, 0.2877]], "relaxed_in": "r²SCAN+rVV10", "starting_structure": "a calculated one from the Alexandria database"}, "ground_state": {"method": "r²SCAN+rVV10", "program": "dft", "energy_above_hull_meV_per_atom": 46, "magnetic_order": "none"}, "notes_on_the_results": {"notes": ["Every transition is moved up by 0.78 eV, which makes the least direct gap 4.47 eV, as in HSE06. The band gap in HSE06 is 4.35 eV, and without phonons nothing is absorbed between the two.", "The transition across r²SCAN+rVV10's least direct gap, at the zone-boundary point k = (0, 0, 0.5), is allowed: its Kane energy 2|p|²/m is 1.81 eV, as a mean over polarisations.", "The polarisations' onsets lie close together: their spread, from where one reaches 1 per μm to where all do, is 0.07 eV.", "Up to 11 eV, the mean ε₂, smoothed by 0.1 eV, has a peak of 7.4 at 8.3 eV.", "Spin–orbit coupling, which is left out, narrows the least direct gap by 0.21 eV, and may move the onsets by as much."]}, "run_times": {"this_property": ["HSE06 single point with band energies (14 atoms, 24 k-points, bands at 5 k-points): 13 s on 16 vCPUs (Intel Xeon).", "r²SCAN+rVV10 single point with independent-particle optics (14 atoms, 90 k-points, 45-point k-mesh for the optics, 106 bands, k·p interpolation between the k-points): 90 s on 4 vCPUs (Intel Xeon).", "r²SCAN+rVV10 single point with independent-particle optics (14 atoms, 90 k-points, 1 k-point for the optics, 35 empty bands): 34 s on 4 vCPUs (Intel Xeon).", "Together these used 12 vCPU-minutes."]}}